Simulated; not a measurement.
{"formula": "SrMg2PtAu", "space_group": "I4mm", "property": "optical response and colour of a metal", "method": {"name": "r²SCAN", "program": "dft", "known_error": "In our tests on 21 metals, its reflectance near 633 nm missed the measured one by 4 percentage points in the median, but by 19 to 28 in copper, TiN and AuAl₂, and in an earlier test by 38 in VN."}, "notes": ["The spectrum is that of independent particles, without local fields or spin–orbit coupling. The free electrons' damping isn't calculated, but taken as 0.1 eV. The transitions between bands are smeared by 0.1 eV, and their lifetimes, which would smooth peaks and dips, are left out.", "A reflectance is a flat surface's at normal incidence, and the colour is that of its mirror reflection in daylight. They and ε are means over polarisations. The film is free-standing and has that mean ε, and the sunlight is AM1.5G. The sphere is far smaller than the wavelength, and a value for a range is a mean over photon energy. The dip is the lowest clear local minimum from 390 to 750 nm, and its place is only rough.", "r²SCAN puts the filled d bands of Au too high, so any transitions from them begin too low, in a true metal by some tenths of an eV.", "The lowest plasmon is taken as the first energy at which ε₁ rises through zero with an ε₂ under 2, or under 5 if that zero is sharp. The strongest peak of energy loss can lie far higher."], "values": {"unscreened_plasma_energy_of_free_electrons_eV": 5.45, "least_unscreened_plasma_energy_over_polarisations_eV": 4.97, "polarisation_of_plasmon_and_onset": "along c", "lowest_plasmon_eV": 7.71, "interband_onset_eV": null, "reflectance_percent": {"450 nm": 48, "550 nm": 67, "633 nm": 65, "650 nm": 63}, "permittivity_at_633_nm": {"ε1": -8.5, "ε2": 14}, "dip_in_reflectance": {"wavelength_nm": 670, "reflectance_percent": 62}, "interband_ε2": {"0.5 eV": 32, "0.75 eV": 43, "1 eV": 37, "1.25 eV": 20, "1.5 eV": 14, "2 eV": 13, "3 eV": 7.3, "5 eV": 3.0}, "plasmonic_quality_−ε1/ε2_at_633_nm": 0.61, "colour_CIELAB": {"L*": 85, "a*": -4, "b*": 15, "C*": 16}, "sunlight_absorbed_by_an_opaque_piece_percent": 33, "daylight_through_a_10_nm_film_percent": 39, "width_of_hyperbolic_range_eV": 0.0, "absorption_of_a_small_sphere_in_water_um2_per_um3": {"400 to 700 nm": 28, "700 to 1350 nm": 5.9}, "mean_interband_ε2_from_800_to_2500_nm": 30}, "structure": {"cell": {"a": 4.319, "c": 12.112}, "sites": [["Sr", "2a", 0, 0, 0], ["Mg", "4b", 0, 0.5, 0.2403], ["Pt", "2a", 0, 0, 0.6106], ["Au", "2a", 0, 0, 0.3845]], "relaxed_in": "r²SCAN", "starting_structure": "a calculated one from the Open Quantum Materials Database"}, "ground_state": {"method": "r²SCAN", "program": "dft", "energy_above_hull_meV_per_atom": 10, "magnetic_order": "none"}, "notes_on_the_results": {"notes": ["The free electrons' plasma energy is 5.45 eV (5.0 across c and 6.3 along c). The plasmon is given for light polarised along c, where the crystal conducts best. With the transitions between bands, the lowest plasmon lies at 7.71 eV, where that polarisation's ε₁ rises through zero and ε₂, with the free electrons' part, is 1.4. By axis, the lowest plasmons are: 7.62 eV (a zero at 5.69 eV is too damped) across c and 7.71 eV along c.", "Up to 8 eV, the mean ε₂ of the transitions between bands has local peaks of 44 at 0.7 eV and 3.4 at 6.0 eV. For light polarised along c, the ε₂ of the transitions between bands is already over 1 at 0.3 eV, the lowest energy that is looked at, so no onset is given. A clear window, in which it stays under 1 just above the plasmon, is looked for only where the plasmon lies under 5 eV.", "At 633 nm, by axis, ε is −4.6 + 17i across c and −16 + 8.7i along c. Depending on the polarisation, it reflects 57% across c and 81% along c, a contrast of 24 points.", "Between 0.5 and 5 eV, a small sphere of it in water absorbs with its most prominent peak at 4.96 eV, where its cross-section for each volume is 148 μm² per μm³ and ε is −2.9 + 1.9i for the polarisation that absorbs most. The sphere's plasmon needs ε₁ near −3.5 and a small ε₂.", "From 5.69 eV to 5.92 eV, ε₁ is negative for one polarisation and positive for another, and that is the widest of several such stretches. But to count as hyperbolic it has to be larger in size than ε₂ in both, and no such range is 0.05 eV wide. Within that stretch it comes nearest at 5.80 eV, where ε is 0.20 + 3.5i across c and −0.28 + 2.1i along c."]}, "run_times": {"this_property": ["r²SCAN single point with independent-particle optics (5 atoms, 512 k-points, 78 bands, k·p interpolation between the k-points): 51 s on 4 vCPUs (AMD EPYC)."]}}